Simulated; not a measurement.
{"formula": "AgCl", "space_group": "Fm-3m", "property": "sound speeds, the Debye temperature, and rough estimates of the thermal conductivity", "method": {"name": "Christoffel's equation for sound, starting from the crystal as relaxed in LAK", "program": "VASP 6.6.1", "run_in": "LAK", "by_quantity": ["Debye temperature, longitudinal speed of sound, transverse speed of sound: LAK, from the elastic constants"], "in_general": "The elastic constants, from strained cells in the ground state's own method, give the speeds and the Debye temperature. Cahill's model gives the conductivity of a glass, and Slack's formula a rough one for the crystal, with no scattering calculated and the anharmonicity guessed from Poisson's ratio. In our test on 51 measured crystals, with r²SCAN's elastic constants, Slack's was typically off by a factor of 2.6, either way. The ground state's own program gives the stresses. Our own scripts fit the elastic constants to them, and apply the published formulas."}, "values": {"longitudinal_sound_speed_of_a_polycrystal_in_km/s": 3.35, "shear_sound_speed_of_a_polycrystal_in_km/s": 1.32, "Debye_mean_of_the_sound_speeds_in_km/s": 1.49, "highest_sound_speed_in_any_direction_in_km/s": 3.5, "lowest_sound_speed_in_any_direction_in_km/s": 1.17, "acoustic_impedance_of_a_polycrystal_in_MRayl": 17.4, "Debye_temperature_from_the_elastic_constants_in_K": 156, "least_lattice_thermal_conductivity_at_300_K_by_Cahill's_model_in_W/(m_K)": 0.4, "lattice_thermal_conductivity_at_300_K_by_Slack's_formula_in_W/(m_K)": 0.6}, "structure": {"cell": {"a": 5.681}, "sites": [["Ag", "4a", 0, 0, 0], ["Cl", "4b", 0.5, 0.5, 0.5]], "relaxed_in": "LAK", "starting_structure": "a measured one from the Crystallography Open Database"}, "notes_on_the_results": {"notes": ["Sound, from the elastic constants by VASP's LAK: in a polycrystal 3.35 km/s lengthwise and 1.32 in shear, from a bulk modulus of 46.2 GPa, a shear modulus of 9.1 GPa and a density of 5.19 g/cm³. Its acoustic impedance is 17.4 MRayl.", "The three waves' speeds in km/s are 3.50, 1.17 and 1.17 along a. Over all directions they range from 1.17 to 3.50.", "Debye temperature: 156 K, from a mean speed of 1.49 km/s, which is over the single crystal's directions and weights the slowest waves most.", "Cahill's model gives 0.40 W/(m K) at 300 K for the conductivity that its lattice would have as a glass, which is roughly the least that it could have.", "Slack's formula gives 0.64 W/(m K) at 300 K, for 2 atoms in the primitive cell and a Grüneisen parameter of 2.72, which is only guessed from Poisson's ratio, 0.41. No scattering of phonons was calculated."]}, "run_times": {"this_calculation": ["The learned potential PET-OMat, finite-difference Hessian to precondition DFT's relaxation, 2 runs (2 atoms): 1 s each on 4 vCPUs (AMD EPYC).", "VASP, LAK relaxation in a fixed cell for the elastic constants, 2 runs (2 atoms, 7×7×7 k-mesh, 1 step): 22 to 24 s each on 4 vCPUs (AMD EPYC).", "Together these used 3.2 vCPU-minutes."]}}